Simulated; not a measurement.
{"formula": "RbK2ScV2O8", "space_group": "P-3m1", "property": "electric field gradients and quadrupole couplings", "method": {"name": "r²SCAN", "program": "dft", "known_error": "In our tests on 74 crystals, 83 quadrupole couplings of various elements lay typically 10% from the measured ones, and within 25% four times in five, though small ones can be far off."}, "notes": ["The gradients are for atoms at rest. Vzz is the tensor's principal value of largest size. A coupling is the size of eQVzz/h, for the isotope's tabulated quadrupole moment Q (Stone, IAEA, INDC(NDS)-0833, 2021). A site's number counts its element's sites in the structure's order.", "The remaining notes are on the crystal's structure and ground state.", "In a chromate or an alkali metal's vanadate, the gap in r²SCAN can be too wide, as four were by 15 to 23% in our tests."], "caution": "Some of these results are doubtful; see the notes after them.", "values": {"sites": {"Rb": {"Vzz_1e21_V_per_m2": -3.99, "asymmetry": 0.0, "isotope": "87Rb", "quadrupole_coupling_size_MHz": 12.9, "highest_NQR_line_MHz": 6.43}, "K": {"Vzz_1e21_V_per_m2": 0.095, "asymmetry": 0.0, "isotope": "39K", "quadrupole_coupling_size_MHz": 0.138, "highest_NQR_line_MHz": 0.069}, "Sc": {"Vzz_1e21_V_per_m2": -0.31, "asymmetry": 0.0, "isotope": "45Sc", "quadrupole_coupling_size_MHz": 1.66, "highest_NQR_line_MHz": 0.356}, "V": {"Vzz_1e21_V_per_m2": -2.5, "asymmetry": 0.0, "Vzz_axis": "along c (towards a neighbouring O)", "isotope": "51V", "quadrupole_coupling_size_MHz": 3.15, "highest_NQR_line_MHz": 0.674}, "O1": {"Vzz_1e21_V_per_m2": 0.46, "asymmetry": 0.0, "isotope": "17O", "quadrupole_coupling_size_MHz": 0.283, "highest_NQR_line_MHz": 0.085}, "O2": {"Vzz_1e21_V_per_m2": 2.32, "asymmetry": 0.92, "isotope": "17O", "quadrupole_coupling_size_MHz": 1.44, "highest_NQR_line_MHz": 0.385}}}, "structure": {"cell": {"a": 5.773, "c": 7.53}, "sites": [["Rb", "1a", 0, 0, 0], ["K", "2d", "1/3", "2/3", 0.3104], ["Sc", "1b", 0, 0, 0.5], ["V", "2d", "1/3", "2/3", 0.7441], ["O", "2d", "1/3", "2/3", 0.963], ["O", "6i", 0.1708, 0.8292, 0.6639]], "relaxed_in": "r²SCAN", "starting_structure": "a calculated one from the Materials Project"}, "ground_state": {"method": "r²SCAN", "program": "dft", "energy_above_hull_meV_per_atom": 0, "magnetic_order": "none"}, "notes_on_the_results": {"notes": ["By Löwdin's projections, V's d orbitals hold 3.33 electrons, and dxy + dx²−y² − (dxz + dyz)/2 − dz² is −0.15, with z along the axis of Vzz. These counts move charge from anions to cations, so they compare only between sites with like neighbours, and to about 0.03 electron. A positive imbalance makes Vzz more positive, but uneven p orbitals, which aren't counted, often outweigh it.", "Where the asymmetry is near 1, Vzz's sign and axis say little."]}, "run_times": {"this_property": ["r²SCAN single point with electric field gradients (14 atoms, 240 k-points): 27 s on 4 vCPUs (Intel Xeon).", "r²SCAN single point (14 atoms, 240 k-points): 13 s on 4 vCPUs (AMD EPYC).", "Together these used 2.7 vCPU-minutes."]}}